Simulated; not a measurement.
{"formula": "Nb5O9", "space_group": "P-1", "property": "relaxed structure and formation energy", "method": {"name": "r²SCAN", "program": "dft", "known_error": "On oxides and halides in our tests, it missed measured formation enthalpies by 0.07 eV per atom and volumes by 1% on average. Its competing phases and elements may have used one too. Put on one zero, their energies agreed within 0.13 meV per atom in nine of ten, but about one magnetic run in fifty ended in another state."}, "notes": ["A learned potential took the relaxation's first steps, and DFT finished it. No distortion of lower symmetry was looked for, except any that an order of spins or orbitals brings, so the crystal may be unstable against one.", "The hull is built from a list of measured and predicted phases of these elements, in the same method. Most of those were relaxed by a learned potential and then loosely by DFT, which in a few left the potential's cell as it was.", "In our tests the cohesive energies of 22 transition metals missed by 0.4 eV per atom on average, and a compound carries its elements' errors in proportion.", "The states at the Fermi level are averaged over about 0.1 eV.", "A label such as Nb1 counts that element's sites, in the structure's order.", "The formation energy is relative to bcc Nb and O₂ molecules.", "Without a U, r²SCAN can turn an insulating oxide or halide with moments into a metal.", "r²SCAN can give a metal moments that are too large, or that the real one lacks, and can choose the wrong order."], "values": {"formation_energy_eV_per_atom": -2.641, "energy_above_hull_meV_per_atom": 78, "cohesive_energy_eV_per_atom": 6.76, "band_gap_eV": 0.0, "states_at_fermi_level_per_eV_per_atom": 0.18, "unenhanced_sommerfeld_coefficient_mJ_per_K2_per_mol_of_atoms": 0.42, "density_g_per_cm3": 6.09, "volume_Å3_per_atom": 11.85, "magnetic_order": "ferromagnetic", "kind_of_order_is_decided_in_this_method": true, "net_moment_μB_per_formula_unit": 0.96, "dimensions_of_bonding": 3, "is_polar": false, "nearest_neighbours_Å": {"Nb–O": 1.89}, "neighbours": {"Nb1 and Nb3": "6 O at 1.89 to 2.23 Å [NbO₆ octahedron, uneven bonds, angles 76 to 107°]", "Nb2": "6 O (2 at 2.02, 2 at 2.11 and 2 at 2.13 Å) and 2 Nb at 2.75 Å [NbO₆ octahedron]", "Nb4": "6 O at 2.12 to 2.27 Å and 3 Nb (1 at 2.65, 1 at 2.76 and 1 at 2.80 Å) [NbO₆ octahedron, angles 77 to 100°]", "Nb5": "6 O at 1.94 to 2.17 Å and 1 Nb at 2.75 Å [NbO₆ octahedron, uneven bonds, angles 76 to 100°]", "Nb6": "6 O at 2.03 to 2.27 Å and 2 Nb at 2.65 and 2.76 Å [NbO₆ octahedron, uneven bonds, angles 79 to 104°]", "O1, O3 and O6": "3 Nb at 1.89 to 2.19 Å", "O2": "3 Nb (1 at 1.91, 1 at 2.16 and 1 at 2.18 Å)", "O4": "4 Nb at 1.95 to 2.20 Å", "O5 and O7": "3 Nb at 1.94 to 2.27 Å", "O8": "4 Nb (2 at 2.17, 1 at 2.18 and 1 at 2.27 Å)", "O9": "4 Nb at 2.08 to 2.23 Å"}, "lowest_mixture_of_other_formulas": [{"formula": "NbO2", "space_group": "I4_1/a", "share_of_atoms": 0.643, "formation_energy_eV_per_atom": -2.793, "structure_is_from": "the Materials Project"}, {"formula": "Nb2O3", "space_group": "R-3", "share_of_atoms": 0.357, "formation_energy_eV_per_atom": -2.586, "structure_is_by_analogy": true}], "energy_above_that_mixture_meV_per_atom": 78}, "structure": {"cell": {"a": 5.789, "b": 7.603, "c": 8.778, "alpha": 69.17, "beta": 76.22, "gamma": 67.78}, "sites": [["Nb", "1a", 0, 0, 0], ["Nb", "1c", 0, 0.5, 0], ["Nb", "2i", 0.2537, 0.1759, 0.568], ["Nb", "2i", 0.3314, 0.6577, 0.5575], ["Nb", "2i", 0.3405, 0.1833, 0.1892], ["Nb", "2i", 0.3634, 0.644, 0.2428], ["O", "2i", 0.0324, 0.1706, 0.7653], ["O", "2i", 0.072, 0.1882, 0.4071], ["O", "2i", 0.0853, 0.1879, 0.0757], ["O", "2i", 0.2558, 0.4502, 0.4736], ["O", "2i", 0.2626, 0.4722, 0.1477], ["O", "2i", 0.2607, 0.486, 0.8024], ["O", "2i", 0.3765, 0.8449, 0.9807], ["O", "2i", 0.4326, 0.8657, 0.312], ["O", "2i", 0.426, 0.8694, 0.6301]], "relaxed_in": "r²SCAN", "before_relaxation": {"source": "a guess, made by putting other elements into another crystal's structure, and relaxing or resizing it with learned potentials", "space_group": "P-1", "cell": {"a": 5.743, "b": 7.616, "c": 8.767, "alpha": 68.96, "beta": 75.6, "gamma": 68.53}, "sites": [["Nb", "1a", 0, 0, 0], ["Nb", "1c", 0, 0.5, 0], ["Nb", "2i", 0.2536, 0.1748, 0.5617], ["Nb", "2i", 0.3335, 0.6596, 0.5525], ["Nb", "2i", 0.3347, 0.1865, 0.1911], ["Nb", "2i", 0.3555, 0.6523, 0.2393], ["O", "2i", 0.0367, 0.1701, 0.7673], ["O", "2i", 0.0605, 0.1882, 0.4046], ["O", "2i", 0.0741, 0.1902, 0.0746], ["O", "2i", 0.2553, 0.4536, 0.4719], ["O", "2i", 0.2646, 0.4752, 0.1454], ["O", "2i", 0.2696, 0.4854, 0.8013], ["O", "2i", 0.3764, 0.8488, 0.9837], ["O", "2i", 0.4217, 0.868, 0.3141], ["O", "2i", 0.424, 0.8685, 0.633]]}}, "notes_on_the_results": {"notes": ["Through their 6 O, Nb1 and Nb2 each share edges with 2 Nb, and corners with 8 Nb (Nb–O–Nb 134 to 141°). Through their 6 O, Nb3 and Nb4 each share a face with 1 Nb, edges with 3 Nb, and corners with 7 Nb (Nb–O–Nb 114 to 141°). Through their 6 O, Nb5 and Nb6 each share edges with 3 Nb, and corners with 8 Nb (Nb–O–Nb 120 to 141°).", "Another structure of this formula, one built by analogy with a form of V₅O₉, in space group P1, lies 9 meV per atom below the crystal. That structure has a formation energy of −2.649 eV per atom and 11.7 Å³ per atom, and is listed with 28 atoms in its primitive cell. On its own mesh of k-points, that structure's gap is 0.2 eV in r²SCAN (a full calculation, which looks between those k-points, may find it up to 1 eV narrower, or closed).", "The relaxed crystal is itself among the listed phases, one built by analogy."]}, "run_times": {"relaxation_and_ground_state": ["The learned potential PET-MAD, first guess at the structure, which DFT may not use (28 atoms): 22 s on 4 vCPUs (AMD EPYC).", "r²SCAN single point, 28 runs: from 9 s (28 atoms, 60 k-points, light settings) to 6.2 min (112 atoms, 81 k-points, spin-polarised) on 16 vCPUs (AMD EPYC), summing to 18 min.", "r²SCAN relaxation, 2 runs (28 atoms, 120 k-points): 25 s (7 steps) and 2.0 min (spin-polarised, 10 steps) on 16 vCPUs (AMD EPYC).", "r²SCAN single point with band energies, 3 runs (28 atoms, 324 k-points, spin-polarised): from 73 s (bands at 15 k-points) to 2.3 min (bands at 394 k-points) on 16 vCPUs (AMD EPYC), summing to 4.9 min.", "Together these used 6.7 vCPU-hours."]}}